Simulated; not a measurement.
{"formula": "Co2Mn3O8", "space_group": "Pmn2_1", "property": "orbital make-up of the electronic states", "method": {"name": "r²SCAN+U (U = 2.3 eV on Co and 1.7 eV on Mn), with Löwdin's projections of the states", "program": "our DFT code", "known_error": "In our tests on eleven compounds of Cr to Ni, VASP's U, which acts on other orbitals than our DFT code's, gave the d states 1 to 9 points more of the valence edge, in one made the lowest empty state another band's, and moved the d states' centre up by up to 0.4 eV and the anion's p down by up to 0.6 in the five where those were compared, while another choice of orbitals often changes a share by 10 to 60% of itself."}, "notes": ["Our DFT code projects the states on free atoms' orbitals, made orthogonal by Löwdin's method, and our own script averages over energy, so counts and shares are approximate.", "A shell's centre is the mean energy of the middle 80% of its filled states, over all its element's atoms, and its marks are the means around their 10% and 90% points. Its count includes its share of the bonds, so a formally empty shell has one too.", "What a shell has below the lowest energy that is counted, as in the 2s bands of N, O and F, is left out, so its count can be short.", "Energies are from the valence-band top, and states are counted down to −12 eV. A shell may have gaps between its marks, so its centre is a mean and needn't be a level. Weight in a distant band can pull a mark far out, and the centre too.", "The U lowers the filled states of the shell that it acts on and raises the empty ones, so these figures depend on its size.", "The shares of the highest filled and the lowest empty state are means over any states that are degenerate with them. Those within 0.3 eV can differ, since a flatter band nearby can outweigh that state.", "The rest of the states lies in shells that aren't named, such as most elements' outer s, or in no orbital, as between the atoms. Most metals' empty p shells aren't projected on, so their neighbours' counts and shares take in part of that weight.", "The remaining notes are on the crystal's structure and ground state.", "In our tests on oxides, the gap in r²SCAN with a U missed measured ones by 0.5 eV on average, and was about as often too wide as too narrow.", "r²SCAN+U can choose the wrong magnetic order, or give one to a crystal that really has none."], "caution": "The crystal's structure or ground state is in some doubt; see the notes after the results.", "structure": {"cell": {"a": 5.745, "b": 4.915, "c": 9.324}, "sites": [["Co", "2a", 0, 0.1712, 0], ["Co", "2a", 0, 0.173, 0.3958], ["Mn", "2a", 0, 0.8235, 0.6826], ["Mn", "4b", 0.2405, 0.6667, 0.1846], ["O", "2a", 0, 0.1582, 0.7901], ["O", "2a", 0, 0.493, 0.5771], ["O", "2a", 0, 0.5411, 0.0706], ["O", "2a", 0, 0.8099, 0.2929], ["O", "4b", 0.2216, 0.016, 0.5657], ["O", "4b", 0.237, 0.655, 0.7881]], "relaxed_in": "r²SCAN+U (U = 2.3 eV on Co and 1.7 eV on Mn)", "starting_structure": "a measured one from the Crystallography Open Database"}, "values": {"filled_shells": {"Co 3d": {"electrons_per_atom": 7.1, "centre_eV": -2.65, "lower_mark_eV": -5.6, "upper_mark_eV": -0.4}, "Mn 3d": {"electrons_per_atom": 4.8, "centre_eV": -4.36, "lower_mark_eV": -6.6, "upper_mark_eV": -1.8}, "O 2p": {"electrons_per_atom": 5.0, "centre_eV": -3.64, "lower_mark_eV": -6.1, "upper_mark_eV": -1.1}}, "shares_within_0.3_eV_of_the_valence_band_top_percent": {"Co 3d": 54, "O 2p": 38, "Mn 3d": 6, "the rest": 1}, "shares_within_0.3_eV_of_the_conduction_band_bottom_percent": {"Mn 3d": 53, "O 2p": 29, "Co 3d": 9, "the rest": 9}, "shares_of_the_highest_filled_state_percent": {"Co 3d": 54, "O 2p": 41, "Mn 3d": 4, "the rest": 1}, "shares_of_the_lowest_empty_state_percent": {"Mn 3d": 56, "O 2p": 26, "Co 3d": 7, "the rest": 12}, "other_spins_edge_below_the_valence_band_top_eV": 0.13, "other_spins_edge_above_the_conduction_band_bottom_eV": 0.6, "top_and_bottom_have_opposite_spins": false}, "ground_state": {"method": "r²SCAN+U", "program": "our DFT code", "energy_above_hull_meV_per_atom": 0, "magnetic_order": "ferrimagnetic"}, "notes_on_the_results": {"notes": ["The remaining notes are on the crystal's structure and ground state.", "The electrons with a U may settle in several states, and this is the lowest that a search found in this cell."]}, "run_times": {"this_property": ["Our DFT code, r²SCAN+U single point with density of states (26 atoms, 75 k-points, 660-point k-mesh for the density of states, spin-polarised): 2.1 min on 16 vCPUs (AMD EPYC)."]}}